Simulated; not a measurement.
{"reaction": "ZnH(OEt) → Zn(OEt) + H", "what": "Loss of H from ethoxohydridozinc as a radical, in the gas", "ligands": {"OEt": "ethoxo"}, "about": "Each species is calculated as one uncharged molecule in vacuum, in its lowest form found, whatever its form in a real solid, liquid or vapour. Molecules are chosen to fill series, and some have never been made.", "series": ["Loss of X from Zn(OEt)X as a radical, in the gas", "Loss of H from ZnHZ as a radical, in the gas"], "method": {"program": "The DFT code, in Gaussian basis sets, with all electrons and scalar relativity (X2C).", "structures": "Shapes, conformers and spins were searched with the learned potential OrbMol-v2. The lowest few of each spin were then relaxed in PBE0-D3(BJ), which also gave the harmonic vibrations. That used x2c-TZVPPall on C and H, and the energies' basis on other atoms.", "energies": "Single points on those structures, each with a search for lower electronic states, in x2c-TZVPPall (quadruple zeta from K on) with added diffuse functions, and with no counterpoise correction. Open shells are unrestricted, and so is a singlet where that lowers it. Each species has the spin that is lowest in ωB97M-V, which is the main method. ωB97M(2) is a double hybrid.", "CCSD(T)": "On restricted Hartree–Fock orbitals, in x2c-TZVPPall, plus MP2's change on going to x2c-QZVPPall with added diffuse functions. Hf to Hg instead have cc-pwCVTZ-PP and cc-pwCVQZ-PP, with core potentials. The valence is correlated, with any shells just under it, and the rest is frozen. It isn't extrapolated to a complete basis.", "thermal_terms": "An ideal gas at 1 bar, of rigid rotors with PBE0-D3(BJ)'s unscaled harmonic vibrations. The entropy of modes under about 100 cm⁻¹ is damped by Grimme's formula. Only one conformer counts, so entropies and free energies of floppy molecules are rough. All the methods share these terms, and the spin–orbit shift.", "charges_and_bond_orders": "Intrinsic charges and spin populations come from the DFT code's own form of intrinsic atomic orbitals, and bond orders are Wiberg–Mayer indices in similar orbitals.", "spin_orbit_coupling": "Only degenerate radicals' first-order lowering is counted, from their PBE0 orbitals, or for a free atom from the DFT code's built-in PBE atom."}, "check_against_measurements": "On 36 measured main-group bond enthalpies (nearly all to H, halogens or alkyls, and none of them to Ga or In), ωB97M-V is off by a mean of 10 kJ/mol (3.1%), and passes the marks that were set beforehand. Its changes between like molecules are 18% off, and 40 of the 40 clear ones have the right sign. The other methods' mean errors are PBE0-D3(BJ) 4.7% on 39, r²SCAN-D4 5.4% on 39, ωB97M(2) 3.3%, CCSD(T) 3.3% on 38. Cases that the two ωB97M functionals were probably fitted to don't count for those.", "check_of_the_search": "Of 139 random reactions that were searched again, with 2.5 times the effort and other random starts, 0 of 263 species and 2 of 32 saddles came out over 4 kJ/mol lower. The largest fall in a barrier was 41 kJ/mol (13%). The reaction enthalpies moved by a mean of 0.1 kJ/mol (0.04%). That leaves out 1 whose repeat hadn't ended.", "products_less_reactants": {"enthalpy_at_298_K_kJ_per_mol": {"ωB97M-V": 343.3, "PBE0-D3(BJ)": 324.4, "r²SCAN-D4": 331.9, "ωB97M(2)": 341.0, "CCSD(T)": 347.2}, "agreement": "The 5 values agree on its sign. They span 23 kJ/mol, or 7% of ωB97M-V's.", "its_parts_kJ_per_mol": {"ωB97M-V electronic energy": 357.4, "spin–orbit shift": 0.0, "PBE0-D3(BJ) zero-point energy": -18.8, "heating to 298 K": 4.7}, "PBE0-D3(BJ)_entropy_at_298_K_J_per_mol_K": 113, "ωB97M-V_Gibbs_energy_at_1_bar_kJ_per_mol": {"298 K": 310, "500 K": 286, "700 K": 262}, "D3(BJ)_dispersion's_part_of_PBE0's_value_kJ_per_mol": 1.1}, "the_broken_bond_in_PBE0-D3(BJ)": {"ligand": "H", "distances_Å": {"Zn–H": 1.495}, "bond_order": 0.68, "relaxed_force_constant_N_per_m": 244, "ligand's_intrinsic_charge_e": -0.44, "ligand's_Bader_charge_e": -0.3, "electronic_energy_to_part_the_unrelaxed_fragments_kJ_per_mol": 342, "their_relaxation_afterwards_kJ_per_mol": {"the rest": -4, "the ligand": 0}}, "ceilings_on_the_rate": {"method": "A rough ceiling, as no path was searched: the equilibrium constant, times the rate at which the two products would rejoin if every collision of hard spheres 5 Å across did so, and at most kT/h. A barrier to rejoining, a change of spin or the need to line up makes the real rate lower, perhaps by powers of ten. It's the forward rate alone, in the high-pressure limit, so a small molecule at a reactor's pressure can be far slower, and a surface far faster. The rates aren't checked against measurements, and an error of 10 kJ/mol changes one 8-fold at 300 °C. The methods share their entropies, whose error can be tenfold too, and isn't in the spread.", "200 °C": {"log10_of_the_rate_per_s": {"ωB97M-V": -21.3, "PBE0-D3(BJ)": -19.2, "r²SCAN-D4": -20.1, "ωB97M(2)": -21.1, "CCSD(T)": -21.8}, "spread_across_methods_in_powers_of_ten": 2.5, "in_ωB97M-V": {"set_by": "the products' parting", "ΔH_kJ_per_mol": 345, "log10_of_the_prefactor_of_exp(−ΔH/RT)_per_s": 16.7}}, "300 °C": {"log10_of_the_rate_per_s": {"ωB97M-V": -14.7, "PBE0-D3(BJ)": -13.0, "r²SCAN-D4": -13.7, "ωB97M(2)": -14.5, "CCSD(T)": -15.1}, "spread_across_methods_in_powers_of_ten": 2.1, "in_ωB97M-V": {"set_by": "the products' parting", "ΔH_kJ_per_mol": 346, "log10_of_the_prefactor_of_exp(−ΔH/RT)_per_s": 16.8}}, "400 °C": {"log10_of_the_rate_per_s": {"ωB97M-V": -10.0, "PBE0-D3(BJ)": -8.6, "r²SCAN-D4": -9.2, "ωB97M(2)": -9.9, "CCSD(T)": -10.3}, "spread_across_methods_in_powers_of_ten": 1.8, "in_ωB97M-V": {"set_by": "the products' parting", "ΔH_kJ_per_mol": 346, "log10_of_the_prefactor_of_exp(−ΔH/RT)_per_s": 16.8}}}, "species": [{"species": "ZnH(OEt)", "name": "ethoxohydridozinc", "formula": "C2H6OZn", "spin": "singlet", "starts_relaxed": {"by the learned potential": 32, "by DFT, until clearly higher": 3}, "in_PBE0-D3(BJ)": {"bonds_to_the_centre": [{"ligand": "H", "count": 1, "distances_Å": {"Zn–H": 1.495}, "bond_order": 0.68, "relaxed_force_constant_N_per_m": 244, "ligand's_intrinsic_charge_e": -0.44}, {"ligand": "OEt", "count": 1, "distances_Å": {"Zn–O": 1.762}, "bond_order": 0.38, "relaxed_force_constant_N_per_m": 345, "ligand's_intrinsic_charge_e": -0.76}], "angles_degrees": {"H–Zn–O": [175]}, "centre's_charge_e": {"intrinsic": 1.2, "Bader": 0.94}, "dipole_moment_D": 1.18, "highest_filled_level_eV": -7.25, "orbital_gap_eV": 6.89, "zero_point_energy_kJ_per_mol": 199.9, "entropy_at_298_K_J_per_mol_K": 330, "strongest_harmonic_infrared_bands_[cm⁻¹,km/mol]": [[484, 61], [513, 68], [1185, 206], [2043, 90], [2990, 91]], "atoms_Å": "Zn 0.000 0.000 0.000; H -0.856 -1.209 -0.200; C 1.390 1.969 -1.942; C 1.603 2.298 -0.479; O 0.997 1.396 0.400; H 1.884 2.696 -2.592; H 1.797 0.981 -2.180; H 0.323 1.975 -2.188; H 2.681 2.326 -0.271; H 1.219 3.307 -0.278"}}, {"species": "Zn(OEt)", "name": "ethoxozinc", "formula": "C2H5OZn", "spin": "doublet", "⟨S²⟩_in_ωB97M-V": 0.754, "starts_relaxed": {"by the learned potential": 24, "by DFT, until clearly higher": 2}, "in_PBE0-D3(BJ)": {"bonds_to_the_centre": [{"ligand": "OEt", "count": 1, "distances_Å": {"Zn–O": 1.822}, "bond_order": 0.49, "relaxed_force_constant_N_per_m": 233, "ligand's_intrinsic_charge_e": -0.75}], "centre's_charge_e": {"intrinsic": 0.75, "Bader": 0.59}, "centre's_intrinsic_spin_population": 0.74, "dipole_moment_D": 1.4, "highest_filled_level_eV": -6.11, "orbital_gap_eV": 3.06, "zero_point_energy_kJ_per_mol": 181.2, "entropy_at_298_K_J_per_mol_K": 328, "strongest_harmonic_infrared_bands_[cm⁻¹,km/mol]": [[1096, 31], [1139, 86], [1396, 31], [2978, 90], [3097, 50]], "atoms_Å": "Zn 0.000 0.000 0.000; C 1.031 -0.327 -3.110; C 0.623 -1.548 -2.308; O 0.748 -1.379 -0.925; H 0.982 -0.524 -4.184; H 2.050 -0.027 -2.858; H 0.364 0.516 -2.897; H -0.399 -1.843 -2.585; H 1.272 -2.389 -2.585"}}, {"species": "H", "name": "hydrogen atom", "formula": "H", "smiles": "[H]", "spin": "doublet", "⟨S²⟩_in_ωB97M-V": 0.75}], "run_times": ["search over shapes, conformers and spins, with the learned potential OrbMol-v2, 2 runs (9 to 10 atoms): 24 to 49 s each on 4 vCPUs (AMD EPYC).", "PBE0-D3(BJ) relaxations and vibrations, in the DFT code, 3 runs (1 to 10 atoms): 4 to 170 s each on 4 vCPUs (AMD EPYC, Intel Xeon).", "single points in four functionals, with PBE0's charges and bond orders, in the DFT code, 3 runs (1 to 10 atoms): 7 to 96 s each on 4 vCPUs (AMD EPYC, Intel Xeon).", "CCSD(T) in a triple-zeta basis, and MP2 in a quadruple-zeta one, in the DFT code, 2 runs (9 to 10 atoms): 65 to 187 s each on 8 vCPUs (AMD EPYC).", "CCSD(T) in a triple-zeta basis, and MP2 in a quadruple-zeta one, in the DFT code (1 atoms): 2 s on 4 vCPUs (AMD EPYC).", "PBE0-D3(BJ) single points of the two unrelaxed fragments, in the DFT code (9 atoms): 5 s on 4 vCPUs (AMD EPYC)."]}